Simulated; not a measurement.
{"material": "amorphous Hf₄₆Zr₃₅Si₁₉ oxide", "family": "amorphous high-κ oxides", "design": {"base": "Hf", "second": "Si", "second_percent": 19, "third": "Zr", "third_percent": 35, "fourth": null, "fourth_percent": 0, "nitrogen": 0}, "nominal_atomic_percent": {"Hf": 15.33, "O": 66.67, "Si": 6.33, "Zr": 11.67}, "method": "One cell of this glass, which learned potentials quenched from the melt and DFT then relaxed. One cell's values scatter about the glass's. Springs kept the hot anions from pairing. So fast a quench leaves more disorder than a real glass has, and the composition may really crystallise or unmix. VASP then calculated the cells in r²SCAN+rVV10 at one k-point, without spin. A cell counts as relaxed if no force is over 0.15 eV/Å. A learned potential proposes how the ions follow a strain or a field, and directions in which it slides are pinned. That can leave one cell's modulus a fifth too high. The moduli are Voigt's averages, an upper bound. Neighbours are counted within 1.32 times the cation's usual distance to its three nearest anions, and their means are over the cations. The mean bond length averages each kind of bond's median. The formation energy is from the elements' crystals and molecules, whose runs had their own cutoff and k-meshes, with no correction. The electrons' responses are plain r²SCAN's. The spectrum is of independent electrons on a finer mesh, with the empty bands raised by HSE06's shift. Tauc's line is fitted where α is 30,000 to 200,000 per cm, and no gap is given where it ends well below the cells' lowest transitions. The index is at 633 nm, from ε∞ in a finite field, with that spectrum's dispersion.", "check_against_measurements": {"summary": "Against measurements on dense films and bulk glasses of oxides and oxynitrides, this method's mean error, and its root-mean-square error in a change, were: density 1% low and 5% (45 cases); Young's modulus 18% low and 21% (29 cases); index 1% high and 3% (34 cases); dielectric constant κ 3% low and 37% (76 cases); Tauc gap 13% low and 23% (31 cases, and 1 with no value). Over amorphous materials of all sorts, they were 1% high and 2% for 50 bond lengths, and 1% high and 13% for 53 coordination numbers. No formation energy or thermal conductivity was compared.", "properties": {"density": {"bar": "met", "least_change_taken_as_resolved": "12%"}, "Young's modulus": {"bar": "missed, with an error in a change of 21% (23% among films), against a bar of 11% and 64% for predicting no change", "least_change_taken_as_resolved": "26%"}, "refractive index": {"bar": "missed, with an error in a change of 4.1% among films, against a bar of 3.5% and 19% for predicting no change", "least_change_taken_as_resolved": "7%"}, "dielectric constant κ": {"bar": "missed, with an error in a change of 37% (45% among films), against a bar of 15% and 90% for predicting no change", "least_change_taken_as_resolved": "57%"}, "Tauc gap": {"bar": "missed, with an error in a change of 23%, against a bar of 9% and 39% for predicting no change", "least_change_taken_as_resolved": "26%"}, "mean bond length": {"bar": "missed, with an error in a change of 2.7% among films, against a bar of 2% and 22% for predicting no change", "least_change_taken_as_resolved": "4%"}, "mean coordination number": {"bar": "missed, with an error in a change of 13% (15% among films), against a bar of 10% and 69% for predicting no change", "least_change_taken_as_resolved": "17%"}}}, "known_limit": "In the comparison with measurements, five of nine films with much La or Zr had a calculated κ of 1.6 to 1.8 times the measured one, though two of LaLuO₃ had a third too little. So a rise in κ that comes from adding either may not be real.", "atoms_in_the_cell": {"Hf": 15, "O": 66, "Si": 7, "Zr": 11}, "density_g_per_cm3": 6.803, "youngs_modulus_gpa": 129.44, "mean_coordination": 6.0, "mean_bond_length_angstrom": 2.052, "formation_energy_ev_per_atom": -3.525, "static_dielectric_constant": 15.433, "refractive_index": 2.029, "tauc_gap_ev": 5.328, "bulk_modulus_gpa": 118.44, "shear_modulus_gpa": 49.11, "electronic_dielectric_constant": 4.0, "hse06_gap_between_levels_at_gamma_ev": 5.165, "failures": [], "structure_from_the_learned_potential": {"cubic_cell_side_angstrom": 10.685, "positions_angstrom": {"Hf": [[9.253, 1.212, 7.105], [3.679, 10.021, 3.516], [7.47, 10.504, 4.729], [9.347, 8.57, 7.394], [5.238, 4.971, 2.029], [1.011, 0.829, 9.44], [2.718, 8.345, 6.204], [5.891, 7.487, 5.075], [0.24, 6.482, 5.385], [8.912, 2.592, 9.844], [6.316, 3.072, 6.631], [7.945, 4.568, 4.225], [0.501, 9.856, 3.298], [3.111, 4.92, 4.434], [1.087, 6.347, 9.261]], "O": [[4.88, 1.475, 7.237], [2.94, 10.561, 9.323], [0.109, 1.179, 2.943], [1.877, 9.589, 4.744], [10.587, 1.661, 5.709], [2.318, 7.893, 8.747], [6.875, 1.034, 3.156], [5.482, 3.548, 8.538], [2.319, 6.338, 5.68], [0.218, 5.128, 7.788], [10.645, 2.506, 8.435], [7.205, 4.847, 6.239], [0.561, 3.864, 2.002], [5.718, 10.05, 5.626], [8.122, 8.985, 9.011], [7.732, 6.575, 4.244], [2.323, 2.136, 8.047], [9.595, 5.948, 2.154], [10.134, 7.415, 9.299], [7.25, 4.953, 2.338], [1.208, 5.838, 3.525], [4.627, 7.653, 6.812], [6.332, 3.174, 4.51], [1.586, 3.679, 6.374], [4.972, 5.681, 4.084], [7.471, 6.238, 9.017], [8.193, 7.619, 0.904], [7.478, 1.486, 6.047], [4.066, 3.942, 10.491], [3.356, 10.314, 6.623], [3.281, 8.393, 0.35], [10.38, 8.693, 1.793], [10.263, 1.391, 0.107], [0.677, 8.072, 6.712], [9.287, 4.62, 9.937], [4.906, 9.542, 2.03], [10.39, 10.503, 8.198], [8.263, 3.205, 7.797], [1.806, 4.339, 9.326], [9.888, 4.654, 4.972], [9.29, 6.707, 6.615], [5.816, 8.608, 10.385], [2.35, 1.997, 0.023], [8.909, 2.871, 3.428], [5.073, 6.894, 1.543], [10.269, 7.971, 4.227], [8.889, 10.064, 6.148], [8.258, 10.369, 0.715], [5.385, 1.068, 10.389], [2.276, 2.971, 4.189], [4.742, 6.148, 8.994], [5.144, 2.925, 2.217], [8.0, 1.034, 8.892], [7.967, 2.58, 0.827], [4.216, 3.681, 5.909], [2.181, 10.166, 2.303], [5.611, 9.85, 8.232], [3.197, 4.714, 2.308], [6.256, 4.863, 0.119], [4.028, 8.276, 4.466], [7.15, 7.924, 6.708], [1.171, 5.908, 0.644], [4.4, 1.237, 4.18], [6.887, 8.775, 3.823], [8.986, 10.149, 3.37], [0.941, 9.571, 10.318]], "Si": [[4.794, 8.35, 0.955], [4.931, 10.521, 6.945], [5.188, 4.763, 9.587], [1.146, 3.611, 7.947], [0.45, 5.511, 2.121], [5.647, 2.091, 3.455], [2.46, 9.102, 9.87]], "Zr": [[8.677, 5.227, 7.812], [3.016, 2.147, 5.972], [2.198, 3.845, 0.734], [8.091, 5.653, 0.53], [8.885, 1.291, 2.075], [6.818, 10.449, 9.963], [8.635, 7.943, 2.983], [4.045, 1.988, 9.433], [6.023, 7.701, 8.375], [0.17, 2.879, 4.194], [9.592, 8.945, 10.664]]}}, "structure_relaxed_by_dft": {"cubic_cell_side_angstrom": 10.639, "positions_angstrom": {"Hf": [[9.201, 1.202, 7.067], [3.667, 9.966, 3.509], [7.433, 10.463, 4.695], [9.292, 8.538, 7.354], [5.21, 4.937, 2.028], [1.008, 0.834, 9.4], [2.706, 8.306, 6.197], [5.874, 7.45, 5.056], [0.243, 6.444, 5.382], [8.868, 2.59, 9.793], [6.266, 3.062, 6.587], [7.903, 4.553, 4.207], [0.502, 9.805, 3.297], [3.104, 4.884, 4.446], [1.092, 6.314, 9.206]], "O": [[4.87, 1.472, 7.216], [2.95, 10.527, 9.269], [0.129, 1.181, 2.938], [1.872, 9.566, 4.743], [10.573, 1.643, 5.702], [2.322, 7.875, 8.684], [6.845, 1.025, 3.12], [5.445, 3.545, 8.497], [2.319, 6.312, 5.685], [0.231, 5.111, 7.719], [10.595, 2.491, 8.39], [7.156, 4.839, 6.208], [0.542, 3.845, 2.012], [5.684, 9.996, 5.587], [8.074, 8.945, 8.983], [7.703, 6.555, 4.233], [2.298, 2.123, 7.994], [9.55, 5.933, 2.162], [10.092, 7.372, 9.259], [7.217, 4.926, 2.329], [1.206, 5.806, 3.535], [4.617, 7.635, 6.789], [6.292, 3.166, 4.466], [1.593, 3.671, 6.31], [4.963, 5.643, 4.084], [7.435, 6.204, 8.976], [8.147, 7.587, 0.892], [7.43, 1.477, 6.005], [4.035, 3.941, 10.455], [3.337, 10.297, 6.588], [3.257, 8.345, 0.355], [10.343, 8.656, 1.777], [10.21, 1.387, 0.116], [0.667, 8.032, 6.698], [9.283, 4.609, 9.877], [4.898, 9.508, 2.021], [10.323, 10.443, 8.174], [8.221, 3.181, 7.752], [1.79, 4.314, 9.281], [9.837, 4.632, 4.975], [9.235, 6.68, 6.573], [5.79, 8.567, 10.342], [2.331, 1.98, 0.018], [8.868, 2.858, 3.428], [5.038, 6.853, 1.544], [10.23, 7.94, 4.217], [8.855, 10.025, 6.103], [8.218, 10.321, 0.733], [5.361, 1.085, 10.37], [2.279, 2.927, 4.152], [4.7, 6.149, 8.966], [5.094, 2.887, 2.17], [7.965, 1.022, 8.856], [7.936, 2.607, 0.827], [4.199, 3.633, 5.89], [2.173, 10.1, 2.285], [5.594, 9.814, 8.205], [3.178, 4.687, 2.332], [6.23, 4.842, 0.119], [4.0, 8.215, 4.445], [7.137, 7.915, 6.678], [1.171, 5.883, 0.644], [4.384, 1.227, 4.173], [6.848, 8.739, 3.791], [8.959, 10.114, 3.354], [0.946, 9.538, 10.262]], "Si": [[4.772, 8.308, 0.956], [4.918, 10.478, 6.916], [5.155, 4.758, 9.549], [1.151, 3.591, 7.891], [0.45, 5.497, 2.121], [5.614, 2.075, 3.417], [2.464, 9.073, 9.822]], "Zr": [[8.64, 5.204, 7.76], [2.99, 2.083, 5.925], [2.185, 3.814, 0.752], [8.068, 5.621, 0.52], [8.863, 1.297, 2.059], [6.785, 10.413, 9.941], [8.596, 7.92, 2.963], [4.037, 1.986, 9.382], [6.011, 7.674, 8.35], [0.178, 2.875, 4.182], [9.555, 8.914, 10.607]]}}, "run_times": ["melt and quench on the learned potential PET-MAD-S 1.6 (with VASP's single points, to correct its pressure), 6 runs (99 to 102 atoms): 3,474 to 5,646 s each on 4 vCPUs (Intel Xeon).", "r²SCAN+rVV10 relaxation in VASP, 6 runs (99 to 102 atoms): 346 to 2,097 s each on 16 vCPUs (AMD EPYC).", "r²SCAN response to a field in VASP, 4 runs (99 to 102 atoms): 1,687 to 2,616 s each on 16 vCPUs (AMD EPYC).", "r²SCAN+rVV10 force constants in VASP, 4 runs (99 to 102 atoms): 596 to 861 s each on 16 vCPUs (AMD EPYC, Intel Xeon).", "r²SCAN+rVV10 elastic constants in VASP, 6 runs (99 to 102 atoms): 692 to 1,069 s each on 16 vCPUs (AMD EPYC, Intel Xeon).", "HSE06 levels in VASP, 4 runs (99 to 102 atoms): 218 to 275 s each on 16 vCPUs (AMD EPYC).", "r²SCAN optical spectrum in VASP, 4 runs (99 to 102 atoms): 406 to 1,199 s each on 16 vCPUs (AMD EPYC, Intel Xeon)."]}